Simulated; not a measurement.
{"formula": "ZnCrSnF6", "space_group": "Cc", "property": "electric field gradients and quadrupole couplings", "method": {"name": "r²SCAN+U (U = 1 eV on Cr)", "program": "dft", "known_error": "In our tests on 74 crystals, none a known magnet or with a U, 83 quadrupole couplings lay typically 10% from the measured ones, but small ones can be far off, and in four salts with nearly degenerate d orbitals Fe's Mössbauer splittings were mostly 1.6 to 3 times too large."}, "notes": ["The gradients are for atoms at rest. Vzz is the tensor's principal value of largest size. A coupling is the size of eQVzz/h, for the isotope's tabulated quadrupole moment Q (Stone, IAEA, INDC(NDS)-0833, 2021). A site's number counts its element's sites in the structure's order.", "Spin–orbit coupling is left out, which can move the gradients at and beside Sn. In our tests it moved some heavy elements' by next to nothing, and Bi's in Bi₂Se₃ by over half.", "The gradients are those of the magnetic state, whose order, uneven filling of the orbitals or slight distortion can give a site a gradient or an asymmetry that the structure's symmetry forbids. Where it makes a site's atoms differ, the largest is given. An NQR line leaves out the hyperfine field of that order, which would split it.", "The remaining notes are on the crystal's structure and ground state.", "In our tests on five chlorides and bromides, the gap in r²SCAN with a U was up to 1.5 eV too narrow. We have tested no fluoride, whose gap may be several eV too narrow.", "r²SCAN+U can choose the wrong magnetic order, or give one to a crystal that really has none.", "With a U, an order of the d orbitals can distort a crystal far more than it really does."], "caution": "Some of these results are doubtful; see the notes after them.", "structure": {"cell": {"a": 5.248, "b": 10.668, "c": 9.933, "beta": 94.32}, "sites": [["Zn", "4a", 0, 0.1371, 0], ["Cr", "4a", 0.016, 0.1646, 0.4784], ["Sn", "4a", 0.0187, 0.496, 0.2301], ["F", "4a", 0.172, 0.0091, 0.4158], ["F", "4a", 0.1947, 0.3692, 0.8655], ["F", "4a", 0.2281, 0.3589, 0.3506], ["F", "4a", 0.3374, 0.2167, 0.5781], ["F", "4a", 0.3414, 0.1951, 0.0593], ["F", "4a", 0.363, 0.4893, 0.6248]], "relaxed_in": "r²SCAN+U (U = 1 eV on Cr)", "starting_structure": "a calculated one from the Alexandria database"}, "values": {"sites": {"Zn": {"Vzz_1e21_V_per_m2": 5.78, "asymmetry": 0.16, "Vzz_axis": "at 83° to its shortest bond (to F)", "isotope": "67Zn", "quadrupole_coupling_size_MHz": 17.1, "highest_NQR_line_MHz": 5.09}, "Cr": {"Vzz_1e21_V_per_m2": -1.07, "asymmetry": 0.37, "isotope": "53Cr", "quadrupole_coupling_size_MHz": 3.88, "highest_NQR_line_MHz": 1.99}, "Sn": {"Vzz_1e21_V_per_m2": -17.5, "asymmetry": 0.06}, "F1": {"Vzz_1e21_V_per_m2": -7.1, "asymmetry": 0.58}, "F2": {"Vzz_1e21_V_per_m2": 9.26, "asymmetry": 0.28}, "F3": {"Vzz_1e21_V_per_m2": 9.1, "asymmetry": 0.38}, "F4": {"Vzz_1e21_V_per_m2": -6.72, "asymmetry": 0.95}, "F5": {"Vzz_1e21_V_per_m2": 7.43, "asymmetry": 0.83}, "F6": {"Vzz_1e21_V_per_m2": 8.04, "asymmetry": 0.52}}}, "ground_state": {"method": "r²SCAN+U", "program": "dft", "energy_above_hull_meV_per_atom": 106, "magnetic_order": "ferromagnetic", "kind_of_order_is_decided_in_this_method": false}, "notes_on_the_results": {"notes": ["Where the asymmetry is near 1, Vzz's sign and axis say little.", "The remaining notes are on the crystal's structure and ground state.", "The crystal's relaxation moved far from the starting structure.", "The crystal's relaxation began in space group P-31c with 18 atoms in the primitive cell, and didn't keep that symmetry.", "The magnetic order is undecided, since the lowest states are too close to rank with confidence.", "The gap depends on the order: in r²SCAN+U and on the same k-points, another state, with opposed spins and no net moment, has a gap that is 0.13 eV wider.", "The electrons with a U may settle in several states, and this is the lowest that a search found in this cell."]}, "run_times": {"this_property": ["r²SCAN+U single point with electric field gradients (18 atoms, 144 k-points, spin-polarised): 46 s on 16 vCPUs (AMD EPYC)."]}}